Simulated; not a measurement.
{"material": "amorphous Ti₀.₈Tm₀.₂O₁.₉ on 4H-SiC", "family": "amorphous insulators on GaN and silicon carbide", "design": {"channel": "4H-SiC", "host": "Ti", "guest": "Tm", "share": 0.2, "nitrogen": 0}, "what": "one periodic stack of amorphous Ti₀.₈Tm₀.₂O₁.₉ and 4H-SiC(0001), with two interfaces", "formula": "Ti24Tm6C120H24O69Si120", "method": "Quenched from the melt with the learned potential PET-MAD, and partly relaxed in r²SCAN (our DFT code) with the channel's inner planes held. The barriers use this stack's line-up, HSE06 edges for the channel, and dielectric-dependent PBE0 edges for the vibrating glass. The channel is two mirrored halves, whose backs are capped with hydrogen and face each other across a gap.", "check_against_measurements": {"summary": "Barriers for holes were compared with 18 photoemission values from three groups, mostly of simple oxides on GaN. A change of insulator within one group's values was 0.63 eV off, against 1.03 eV for predicting no change, but among the metal oxides alone it was hardly better than predicting no change. Barriers for electrons failed the same check (1.6 eV off, no better than no change), and oxynitrides, the interface's own dipole and the other properties are unchecked.", "properties": {"barrier for holes": {"bar": "missed, with an error in a change of 0.63 eV, where 0.5 was allowed and predicting no change gives 1.03", "least_change_taken_as_resolved": "0.65 eV"}}, "failed": {"barrier for electrons": "an error in a change of 1.63 eV, against a bar of 0.50 and 1.60 for predicting no change"}}, "known_limit": "Against 12 measured cases on GaN and SiC, ten of this method's conduction edges were within about 0.8 eV, as often high as low. MgO's was about 3 eV too low, and that of an oxide of Al and Ti 1.5 eV too high. So a change in the barrier for electrons between insulators was no better than predicting none. Where our DFT code holds a lanthanide's 4f shell in the core, it uses pslibrary's PAW files with an added f projector. That projector was set by agreement with VASP, so a repeat in VASP isn't wholly independent.", "caveats": ["The learned potential treated Tm as Lu. DFT has Tm with its 4f shell in the core, so the edges leave out any 4f levels.", "By our own rule, a cell is partly crystallised if its cations' strongest Bragg peak is over half a perfect crystal's. Glassy ones have 0.15 to 0.4 of it, and some lie between.", "The hybrid's gaps of these glasses can miss those of real films by about 2 eV either way. Silica's is 9.9 eV against a measured 8.9 (Afanas'ev and Stesmans, 2000), and MgO's barriers on GaN are 2.3 eV for holes and 0.1 for electrons, against a measured 1.2 and 2.8 (Supardan and colleagues, 2019)."], "quench_ps": 13.8, "partly_crystallised": false, "strongest_bragg_peak_of_the_cations": 0.31, "barriers_ev": {"electrons": -0.311, "holes": 1.997}, "r2scan_gap_at_one_k_point_ev": 1.524, "largest_force_left_ev_angstrom": 0.126, "structure_from_learned_potential": {"lattice_angstrom": [[9.228, 5.328, 0.0], [-9.228, 5.328, 0.0], [0.0, 0.0, 42.879]], "sites_fractional": [["Si", 0.9996, 0.5049, 0.6375], ["Si", 0.1655, 0.8369, 0.6382], ["Si", 0.0006, 0.0028, 0.6396], ["Si", 0.1656, 0.339, 0.6382], ["Si", 0.3327, 0.6704, 0.639], ["Si", 0.3296, 0.1685, 0.6403], ["Si", 0.4982, 0.5037, 0.6426], ["Si", 0.6695, 0.8381, 0.6398], ["Si", 0.4987, 0.0015, 0.6395], ["Si", 0.6683, 0.3377, 0.6394], ["Si", 0.8362, 0.6713, 0.6385], ["Si", 0.8324, 0.1735, 0.6401], ["C", 0.1671, 0.6706, 0.6237], ["C", 0.3333, 0.0033, 0.6247], ["C", 0.1652, 0.1704, 0.6247], ["C", 0.335, 0.5045, 0.6247], ["C", 0.5012, 0.8356, 0.6249], ["C", 0.4989, 0.3368, 0.6266], ["C", 0.6662, 0.6688, 0.6258], ["C", 0.8345, 0.0058, 0.6253], ["C", 0.6647, 0.1687, 0.6246], ["C", 0.8332, 0.5039, 0.6236], ["C", 0.0006, 0.8375, 0.6234], ["C", 0.998, 0.3368, 0.6239], ["Si", 0.1668, 0.6673, 0.5801], ["Si", 0.3335, 0.0008, 0.5806], ["Si", 0.1663, 0.167, 0.5807], ["Si", 0.3342, 0.5009, 0.5808], ["Si", 0.5003, 0.8336, 0.5807], ["Si", 0.4995, 0.3341, 0.5815], ["Si", 0.666, 0.6666, 0.5811], ["Si", 0.8336, 0.0012, 0.5809], ["Si", 0.6661, 0.1668, 0.5807], ["Si", 0.8332, 0.5006, 0.5801], ["Si", 0.0001, 0.8341, 0.5801], ["Si", 0.9993, 0.3335, 0.5802], ["C", 0.1667, 0.5, 0.5658], ["C", 0.3333, 0.8333, 0.5658], ["C", 0.1667, 1.0, 0.5658], ["C", 0.3333, 0.3333, 0.5658], ["C", 0.5, 0.6667, 0.5658], ["C", 0.5, 0.1667, 0.5658], ["C", 0.6667, 0.5, 0.5658], ["C", 0.8333, 0.8333, 0.5658], ["C", 0.6667, 1.0, 0.5658], ["C", 0.8333, 0.3333, 0.5658], ["C", 0.0, 0.6667, 0.5658], ["C", 0.0, 0.1667, 0.5658], ["Si", 0.1667, 0.5, 0.5217], ["Si", 0.3333, 0.8333, 0.5217], ["Si", 0.1667, 1.0, 0.5217], ["Si", 0.3333, 0.3333, 0.5217], ["Si", 0.5, 0.6667, 0.5217], ["Si", 0.5, 0.1667, 0.5217], ["Si", 0.6667, 0.5, 0.5217], ["Si", 0.8333, 0.8333, 0.5217], ["Si", 0.6667, 1.0, 0.5217], ["Si", 0.8333, 0.3333, 0.5217], ["Si", 0.0, 0.6667, 0.5217], ["Si", 0.0, 0.1667, 0.5217], ["C", 0.1667, 0.6667, 0.507], ["C", 0.3333, 0.0, 0.507], ["C", 0.1667, 0.1667, 0.507], ["C", 0.3333, 0.5, 0.507], ["C", 0.5, 0.8333, 0.507], ["C", 0.5, 0.3333, 0.507], ["C", 0.6667, 0.6667, 0.507], ["C", 0.8333, 0.0, 0.507], ["C", 0.6667, 0.1667, 0.507], ["C", 0.8333, 0.5, 0.507], ["C", 0.0, 0.8333, 0.507], ["C", 0.0, 0.3333, 0.507], ["Si", 0.1667, 0.6667, 0.4629], ["Si", 0.3333, 0.0, 0.4629], ["Si", 0.1667, 0.1667, 0.4629], ["Si", 0.3333, 0.5, 0.4629], ["Si", 0.5, 0.8333, 0.4629], ["Si", 0.5, 0.3333, 0.4629], ["Si", 0.6667, 0.6667, 0.4629], ["Si", 0.8333, 0.0, 0.4629], ["Si", 0.6667, 0.1667, 0.4629], ["Si", 0.8333, 0.5, 0.4629], ["Si", 0.0, 0.8333, 0.4629], ["Si", 0.0, 0.3333, 0.4629], ["C", 1.0, 0.5, 0.4484], ["C", 0.1667, 0.8333, 0.4484], ["C", 0.0, 0.0, 0.4484], ["C", 0.1667, 0.3333, 0.4484], ["C", 0.3333, 0.6667, 0.4484], ["C", 0.3333, 0.1667, 0.4484], ["C", 0.5, 0.5, 0.4484], ["C", 0.6667, 0.8333, 0.4484], ["C", 0.5, 1.0, 0.4484], ["C", 0.6667, 0.3333, 0.4484], ["C", 0.8333, 0.6667, 0.4484], ["C", 0.8333, 0.1667, 0.4484], ["Si", 1.0, 0.5, 0.4042], ["Si", 0.1667, 0.8333, 0.4042], ["Si", 0.0, 0.0, 0.4042], ["Si", 0.1667, 0.3333, 0.4042], ["Si", 0.3333, 0.6667, 0.4042], ["Si", 0.3333, 0.1667, 0.4042], ["Si", 0.5, 0.5, 0.4042], ["Si", 0.6667, 0.8333, 0.4042], ["Si", 0.5, 1.0, 0.4042], ["Si", 0.6667, 0.3333, 0.4042], ["Si", 0.8333, 0.6667, 0.4042], ["Si", 0.8333, 0.1667, 0.4042], ["C", 0.1667, 0.6667, 0.3895], ["C", 0.3333, 0.0, 0.3895], ["C", 0.1667, 0.1667, 0.3895], ["C", 0.3333, 0.5, 0.3895], ["C", 0.5, 0.8333, 0.3895], ["C", 0.5, 0.3333, 0.3895], ["C", 0.6667, 0.6667, 0.3895], ["C", 0.8333, 0.0, 0.3895], ["C", 0.6667, 0.1667, 0.3895], ["C", 0.8333, 0.5, 0.3895], ["C", 0.0, 0.8333, 0.3895], ["C", 0.0, 0.3333, 0.3895], ["H", 0.1667, 0.6667, 0.3646], ["H", 0.3333, 0.0, 0.3646], ["H", 0.1667, 0.1667, 0.3646], ["H", 0.3333, 0.5, 0.3646], ["H", 0.5, 0.8333, 0.3646], ["H", 0.5, 0.3333, 0.3646], ["H", 0.6667, 0.6667, 0.3646], ["H", 0.8333, 0.0, 0.3646], ["H", 0.6667, 0.1667, 0.3646], ["H", 0.8333, 0.5, 0.3646], ["H", 0.0, 0.8333, 0.3646], ["H", 0.0, 0.3333, 0.3646], ["Si", 0.9993, 0.5057, 0.001], ["Si", 0.1741, 0.8348, 0.9994], ["Si", 0.0013, 0.0026, 0.9978], ["Si", 0.1653, 0.3356, 0.9983], ["Si", 0.3367, 0.6677, 0.0003], ["Si", 0.3358, 0.1683, 0.0004], ["Si", 0.5018, 0.4964, 0.0001], ["Si", 0.6667, 0.8334, 0.9997], ["Si", 0.5025, 0.0012, 0.0016], ["Si", 0.6682, 0.3371, 0.0021], ["Si", 0.8342, 0.6696, 0.0012], ["Si", 0.8307, 0.1688, 0.0002], ["C", 0.1695, 0.6677, 0.0147], ["C", 0.335, 0.0013, 0.0147], ["C", 0.1673, 0.1685, 0.0131], ["C", 0.3351, 0.5002, 0.0135], ["C", 0.501, 0.834, 0.0153], ["C", 0.4999, 0.3326, 0.016], ["C", 0.6665, 0.6666, 0.0149], ["C", 0.8347, 0.0022, 0.0135], ["C", 0.6664, 0.1682, 0.0155], ["C", 0.8343, 0.5037, 0.0158], ["C", 0.0052, 0.8367, 0.0132], ["C", 0.9987, 0.3362, 0.0141], ["Si", 0.1673, 0.6669, 0.0589], ["Si", 0.3333, 0.0001, 0.0589], ["Si", 0.1664, 0.167, 0.058], ["Si", 0.3336, 0.4999, 0.0582], ["Si", 0.5001, 0.8332, 0.059], ["Si", 0.4997, 0.3332, 0.0593], ["Si", 0.6664, 0.6665, 0.0588], ["Si", 0.8339, 0.0005, 0.0582], ["Si", 0.6666, 0.1667, 0.0592], ["Si", 0.8335, 0.5007, 0.0594], ["Si", 0.0013, 0.8344, 0.0582], ["Si", 0.9998, 0.3337, 0.0584], ["C", 0.1667, 0.5, 0.0733], ["C", 0.3333, 0.8333, 0.0733], ["C", 0.1667, 1.0, 0.0733], ["C", 0.3333, 0.3333, 0.0733], ["C", 0.5, 0.6667, 0.0733], ["C", 0.5, 0.1667, 0.0733], ["C", 0.6667, 0.5, 0.0733], ["C", 0.8333, 0.8333, 0.0733], ["C", 0.6667, 1.0, 0.0733], ["C", 0.8333, 0.3333, 0.0733], ["C", 0.0, 0.6667, 0.0733], ["C", 0.0, 0.1667, 0.0733], ["Si", 0.1667, 0.5, 0.1174], ["Si", 0.3333, 0.8333, 0.1174], ["Si", 0.1667, 1.0, 0.1174], ["Si", 0.3333, 0.3333, 0.1174], ["Si", 0.5, 0.6667, 0.1174], ["Si", 0.5, 0.1667, 0.1174], ["Si", 0.6667, 0.5, 0.1174], ["Si", 0.8333, 0.8333, 0.1174], ["Si", 0.6667, 1.0, 0.1174], ["Si", 0.8333, 0.3333, 0.1174], ["Si", 0.0, 0.6667, 0.1174], ["Si", 0.0, 0.1667, 0.1174], ["C", 0.1667, 0.6667, 0.1321], ["C", 0.3333, 0.0, 0.1321], ["C", 0.1667, 0.1667, 0.1321], ["C", 0.3333, 0.5, 0.1321], ["C", 0.5, 0.8333, 0.1321], ["C", 0.5, 0.3333, 0.1321], ["C", 0.6667, 0.6667, 0.1321], ["C", 0.8333, 0.0, 0.1321], ["C", 0.6667, 0.1667, 0.1321], ["C", 0.8333, 0.5, 0.1321], ["C", 0.0, 0.8333, 0.1321], ["C", 0.0, 0.3333, 0.1321], ["Si", 0.1667, 0.6667, 0.1762], ["Si", 0.3333, 0.0, 0.1762], ["Si", 0.1667, 0.1667, 0.1762], ["Si", 0.3333, 0.5, 0.1762], ["Si", 0.5, 0.8333, 0.1762], ["Si", 0.5, 0.3333, 0.1762], ["Si", 0.6667, 0.6667, 0.1762], ["Si", 0.8333, 0.0, 0.1762], ["Si", 0.6667, 0.1667, 0.1762], ["Si", 0.8333, 0.5, 0.1762], ["Si", 0.0, 0.8333, 0.1762], ["Si", 0.0, 0.3333, 0.1762], ["C", 1.0, 0.5, 0.1907], ["C", 0.1667, 0.8333, 0.1907], ["C", 0.0, 0.0, 0.1907], ["C", 0.1667, 0.3333, 0.1907], ["C", 0.3333, 0.6667, 0.1907], ["C", 0.3333, 0.1667, 0.1907], ["C", 0.5, 0.5, 0.1907], ["C", 0.6667, 0.8333, 0.1907], ["C", 0.5, 1.0, 0.1907], ["C", 0.6667, 0.3333, 0.1907], ["C", 0.8333, 0.6667, 0.1907], ["C", 0.8333, 0.1667, 0.1907], ["Si", 1.0, 0.5, 0.2349], ["Si", 0.1667, 0.8333, 0.2349], ["Si", 0.0, 0.0, 0.2349], ["Si", 0.1667, 0.3333, 0.2349], ["Si", 0.3333, 0.6667, 0.2349], ["Si", 0.3333, 0.1667, 0.2349], ["Si", 0.5, 0.5, 0.2349], ["Si", 0.6667, 0.8333, 0.2349], ["Si", 0.5, 1.0, 0.2349], ["Si", 0.6667, 0.3333, 0.2349], ["Si", 0.8333, 0.6667, 0.2349], ["Si", 0.8333, 0.1667, 0.2349], ["C", 0.1667, 0.6667, 0.2496], ["C", 0.3333, 0.0, 0.2496], ["C", 0.1667, 0.1667, 0.2496], ["C", 0.3333, 0.5, 0.2496], ["C", 0.5, 0.8333, 0.2496], ["C", 0.5, 0.3333, 0.2496], ["C", 0.6667, 0.6667, 0.2496], ["C", 0.8333, 0.0, 0.2496], ["C", 0.6667, 0.1667, 0.2496], ["C", 0.8333, 0.5, 0.2496], ["C", 0.0, 0.8333, 0.2496], ["C", 0.0, 0.3333, 0.2496], ["H", 0.1667, 0.6667, 0.2745], ["H", 0.3333, 0.0, 0.2745], ["H", 0.1667, 0.1667, 0.2745], ["H", 0.3333, 0.5, 0.2745], ["H", 0.5, 0.8333, 0.2745], ["H", 0.5, 0.3333, 0.2745], ["H", 0.6667, 0.6667, 0.2745], ["H", 0.8333, 0.0, 0.2745], ["H", 0.6667, 0.1667, 0.2745], ["H", 0.8333, 0.5, 0.2745], ["H", 0.0, 0.8333, 0.2745], ["H", 0.0, 0.3333, 0.2745], ["O", 0.1634, 0.676, 0.7225], ["Ti", 0.0026, 0.6806, 0.7065], ["O", 0.5405, 0.917, 0.9099], ["O", 0.0413, 0.8162, 0.9132], ["O", 0.8548, 0.7377, 0.8526], ["O", 0.677, 0.4427, 0.854], ["O", 0.2522, 0.8473, 0.7964], ["Ti", 0.7075, 0.7746, 0.8625], ["O", 0.6689, 0.3455, 0.9642], ["Tm", 0.733, 0.6641, 0.7807], ["O", 0.836, 0.9701, 0.7304], ["O", 0.0007, 0.5116, 0.6761], ["O", 0.4766, 0.8649, 0.7321], ["O", 0.8162, 0.1778, 0.9619], ["Ti", 0.6614, 0.0942, 0.9285], ["Ti", 0.8238, 0.8268, 0.7052], ["O", 0.853, 0.6847, 0.6765], ["Ti", 0.3536, 0.8274, 0.9382], ["O", 0.6903, 0.6685, 0.729], ["O", 0.6909, 0.2234, 0.7325], ["Ti", 0.5092, 0.4408, 0.8651], ["O", 0.5204, 0.8663, 0.7987], ["O", 0.8349, 0.6734, 0.9628], ["Ti", 0.4886, 0.5151, 0.725], ["Tm", 0.6738, 0.0188, 0.7112], ["O", 0.1159, 0.5282, 0.785], ["Ti", 0.5093, 0.2973, 0.9388], ["Tm", 0.6435, 0.662, 0.9324], ["O", 0.445, 0.993, 0.8468], ["O", 0.6845, 0.4359, 0.7847], ["O", 0.0146, 0.6061, 0.8404], ["Ti", 0.9745, 0.1946, 0.8752], ["O", 0.1106, 0.3749, 0.8888], ["O", 0.0005, 0.0022, 0.9594], ["O", 0.5018, 0.6181, 0.7684], ["O", 0.8625, 0.5231, 0.7256], ["O", 0.1397, 0.1236, 0.7382], ["Ti", 0.589, 0.2787, 0.7647], ["O", 0.5971, 0.6537, 0.8251], ["O", 0.3194, 0.6721, 0.6773], ["O", 0.5041, 0.9939, 0.9628], ["O", 0.3438, 0.6819, 0.9611], ["O", 0.5539, 0.6294, 0.884], ["Ti", 0.9834, 0.0412, 0.7666], ["O", 0.1515, 0.3415, 0.961], ["O", 0.163, 0.361, 0.6756], ["O", 0.4947, 0.3644, 0.7387], ["O", 0.574, 0.1877, 0.9159], ["O", 0.4916, 0.5095, 0.6808], ["O", 0.2827, 0.4799, 0.7319], ["Ti", 0.4341, 0.9977, 0.8033], ["Tm", 0.9994, 0.357, 0.9341], ["O", 0.6226, 0.1358, 0.7896], ["O", 0.0568, 0.0866, 0.8888], ["Ti", 0.2832, 0.2304, 0.8035], ["O", 0.3062, 0.1557, 0.6778], ["O", 0.6917, 0.3497, 0.6768], ["Ti", 0.8246, 0.3564, 0.7057], ["O", 0.3588, 0.3184, 0.842], ["Ti", 0.3387, 0.85, 0.7083], ["Tm", 0.7562, 0.0525, 0.807], ["O", 0.9493, 0.7041, 0.7833], ["O", 0.6591, 0.8238, 0.9624], ["O", 0.2016, 0.8294, 0.961], ["O", 0.6875, 0.8507, 0.6782], ["O", 0.7785, 0.5807, 0.9083], ["O", 0.257, 0.3744, 0.7886], ["O", 0.9559, 0.1932, 0.7747], ["Ti", 0.1179, 0.3855, 0.7637], ["O", 0.7953, 0.8528, 0.9035], ["O", 0.2896, 0.759, 0.8975], ["O", 0.354, 0.1738, 0.9619], ["O", 0.9954, 0.8362, 0.7244], ["O", 0.407, 0.1613, 0.7893], ["O", 0.3592, 0.6842, 0.8439], ["Ti", 0.176, 0.03, 0.7074], ["O", 0.4662, 0.3648, 0.9033], ["O", 0.8247, 0.1873, 0.6782], ["O", 0.9783, 0.5314, 0.9009], ["Ti", 0.0808, 0.6769, 0.7986], ["O", 0.0003, 0.9899, 0.6777], ["O", 0.0102, 0.378, 0.7265], ["Ti", 0.4583, 0.6759, 0.8033], ["Ti", 0.9825, 0.9491, 0.9178], ["O", 0.9156, 0.2, 0.8381], ["O", 0.3003, 0.9831, 0.7263], ["Ti", 0.9459, 0.6399, 0.9317], ["O", 0.5089, 0.4789, 0.9619], ["O", 0.4946, 0.9862, 0.6776], ["O", 0.8332, 0.175, 0.9038], ["O", 0.8223, 0.9023, 0.7897], ["O", 0.6616, 0.916, 0.8536], ["O", 0.1101, 0.0771, 0.8018], ["Ti", 0.1723, 0.501, 0.7018], ["Ti", 0.4645, 0.8591, 0.8673], ["O", 0.1624, 0.8361, 0.6765], ["Tm", 0.1581, 0.574, 0.8692], ["Ti", 0.8537, 0.578, 0.8669], ["O", 0.9932, 0.5227, 0.9624]]}, "structure_after_r2scan": {"lattice_angstrom": [[9.228, 5.328, 0.0], [-9.228, 5.328, 0.0], [0.0, 0.0, 42.879]], "sites_fractional": [["Si", 0.9988, 0.5013, 0.6374], ["Si", 0.1641, 0.8335, 0.6381], ["Si", 0.9992, 0.9989, 0.6395], ["Si", 0.1646, 0.3358, 0.6378], ["Si", 0.3314, 0.6667, 0.639], ["Si", 0.3287, 0.1652, 0.6399], ["Si", 0.4971, 0.4994, 0.642], ["Si", 0.668, 0.834, 0.6393], ["Si", 0.4973, 0.9978, 0.6395], ["Si", 0.6672, 0.3342, 0.6391], ["Si", 0.8354, 0.6678, 0.6382], ["Si", 0.8314, 0.1699, 0.6397], ["C", 0.166, 0.6676, 0.624], ["C", 0.3323, 0.0002, 0.6248], ["C", 0.1643, 0.1675, 0.6248], ["C", 0.3342, 0.5015, 0.6247], ["C", 0.5001, 0.8324, 0.625], ["C", 0.498, 0.3333, 0.6265], ["C", 0.6654, 0.6654, 0.6258], ["C", 0.8334, 0.0024, 0.6254], ["C", 0.6635, 0.1654, 0.6247], ["C", 0.8325, 0.5008, 0.6238], ["C", 0.9995, 0.8343, 0.6234], ["C", 0.9971, 0.3338, 0.6239], ["Si", 0.1665, 0.6668, 0.5802], ["Si", 0.3333, 0.0002, 0.5806], ["Si", 0.166, 0.1665, 0.5807], ["Si", 0.3342, 0.5005, 0.5807], ["Si", 0.5001, 0.8329, 0.5807], ["Si", 0.4994, 0.3333, 0.5813], ["Si", 0.6659, 0.6659, 0.581], ["Si", 0.8335, 0.0007, 0.5809], ["Si", 0.6658, 0.1661, 0.5807], ["Si", 0.8332, 0.5002, 0.5801], ["Si", 1.0, 0.8335, 0.5801], ["Si", 0.999, 0.333, 0.5802], ["C", 0.1667, 0.5, 0.5658], ["C", 0.3333, 0.8333, 0.5658], ["C", 0.1667, 1.0, 0.5658], ["C", 0.3333, 0.3333, 0.5658], ["C", 0.5, 0.6667, 0.5658], ["C", 0.5, 0.1667, 0.5658], ["C", 0.6667, 0.5, 0.5658], ["C", 0.8333, 0.8333, 0.5658], ["C", 0.6667, 1.0, 0.5658], ["C", 0.8333, 0.3333, 0.5658], ["C", 0.0, 0.6667, 0.5658], ["C", 0.0, 0.1667, 0.5658], ["Si", 0.1667, 0.5, 0.5217], ["Si", 0.3333, 0.8333, 0.5217], ["Si", 0.1667, 1.0, 0.5217], ["Si", 0.3333, 0.3333, 0.5217], ["Si", 0.5, 0.6667, 0.5217], ["Si", 0.5, 0.1667, 0.5217], ["Si", 0.6667, 0.5, 0.5217], ["Si", 0.8333, 0.8333, 0.5217], ["Si", 0.6667, 1.0, 0.5217], ["Si", 0.8333, 0.3333, 0.5217], ["Si", 0.0, 0.6667, 0.5217], ["Si", 0.0, 0.1667, 0.5217], ["C", 0.1667, 0.6667, 0.507], ["C", 0.3333, 0.0, 0.507], ["C", 0.1667, 0.1667, 0.507], ["C", 0.3333, 0.5, 0.507], ["C", 0.5, 0.8333, 0.507], ["C", 0.5, 0.3333, 0.507], ["C", 0.6667, 0.6667, 0.507], ["C", 0.8333, 0.0, 0.507], ["C", 0.6667, 0.1667, 0.507], ["C", 0.8333, 0.5, 0.507], ["C", 0.0, 0.8333, 0.507], ["C", 0.0, 0.3333, 0.507], ["Si", 0.1667, 0.6667, 0.4629], ["Si", 0.3333, 0.0, 0.4629], ["Si", 0.1667, 0.1667, 0.4629], ["Si", 0.3333, 0.5, 0.4629], ["Si", 0.5, 0.8333, 0.4629], ["Si", 0.5, 0.3333, 0.4629], ["Si", 0.6667, 0.6667, 0.4629], ["Si", 0.8333, 0.0, 0.4629], ["Si", 0.6667, 0.1667, 0.4629], ["Si", 0.8333, 0.5, 0.4629], ["Si", 0.0, 0.8333, 0.4629], ["Si", 0.0, 0.3333, 0.4629], ["C", 1.0, 0.5, 0.4484], ["C", 0.1667, 0.8333, 0.4484], ["C", 0.0, 0.0, 0.4484], ["C", 0.1667, 0.3333, 0.4484], ["C", 0.3333, 0.6667, 0.4484], ["C", 0.3333, 0.1667, 0.4484], ["C", 0.5, 0.5, 0.4484], ["C", 0.6667, 0.8333, 0.4484], ["C", 0.5, 1.0, 0.4484], ["C", 0.6667, 0.3333, 0.4484], ["C", 0.8333, 0.6667, 0.4484], ["C", 0.8333, 0.1667, 0.4484], ["Si", 1.0, 0.5, 0.4042], ["Si", 0.1667, 0.8333, 0.4042], ["Si", 0.0, 0.0, 0.4042], ["Si", 0.1667, 0.3333, 0.4042], ["Si", 0.3333, 0.6667, 0.4042], ["Si", 0.3333, 0.1667, 0.4042], ["Si", 0.5, 0.5, 0.4042], ["Si", 0.6667, 0.8333, 0.4042], ["Si", 0.5, 1.0, 0.4042], ["Si", 0.6667, 0.3333, 0.4042], ["Si", 0.8333, 0.6667, 0.4042], ["Si", 0.8333, 0.1667, 0.4042], ["C", 0.1667, 0.6667, 0.3895], ["C", 0.3333, 0.0, 0.3895], ["C", 0.1667, 0.1667, 0.3895], ["C", 0.3333, 0.5, 0.3895], ["C", 0.5, 0.8333, 0.3895], ["C", 0.5, 0.3333, 0.3895], ["C", 0.6667, 0.6667, 0.3895], ["C", 0.8333, 0.0, 0.3895], ["C", 0.6667, 0.1667, 0.3895], ["C", 0.8333, 0.5, 0.3895], ["C", 0.0, 0.8333, 0.3895], ["C", 0.0, 0.3333, 0.3895], ["H", 0.1667, 0.6667, 0.3646], ["H", 0.3333, 0.0, 0.3646], ["H", 0.1667, 0.1667, 0.3646], ["H", 0.3333, 0.5, 0.3646], ["H", 0.5, 0.8333, 0.3646], ["H", 0.5, 0.3333, 0.3646], ["H", 0.6667, 0.6667, 0.3646], ["H", 0.8333, 0.0, 0.3646], ["H", 0.6667, 0.1667, 0.3646], ["H", 0.8333, 0.5, 0.3646], ["H", 0.0, 0.8333, 0.3646], ["H", 0.0, 0.3333, 0.3646], ["Si", 0.9989, 0.5014, 0.0009], ["Si", 0.1741, 0.8318, 0.9993], ["Si", 0.0011, 0.9988, 0.9978], ["Si", 0.165, 0.3321, 0.9983], ["Si", 0.3359, 0.6642, 0.0004], ["Si", 0.3364, 0.165, 0.0002], ["Si", 0.5002, 0.4923, 0.9997], ["Si", 0.6664, 0.8305, 0.9992], ["Si", 0.5012, 0.9968, 0.0012], ["Si", 0.6681, 0.3348, 0.0019], ["Si", 0.8336, 0.6664, 0.0009], ["Si", 0.8296, 0.1648, 0.0005], ["C", 0.1687, 0.6645, 0.0146], ["C", 0.3349, 0.9985, 0.0146], ["C", 0.1676, 0.1655, 0.0129], ["C", 0.3342, 0.497, 0.0135], ["C", 0.5008, 0.831, 0.0151], ["C", 0.4998, 0.33, 0.0159], ["C", 0.6659, 0.6638, 0.0145], ["C", 0.8345, 0.999, 0.0135], ["C", 0.6652, 0.1652, 0.0152], ["C", 0.8344, 0.5013, 0.0157], ["C", 0.0046, 0.8334, 0.013], ["C", 0.9982, 0.3327, 0.0141], ["Si", 0.167, 0.6663, 0.0587], ["Si", 0.3334, 0.9996, 0.0587], ["Si", 0.1666, 0.1664, 0.0579], ["Si", 0.3336, 0.4994, 0.0582], ["Si", 0.5002, 0.8327, 0.0589], ["Si", 0.4996, 0.3327, 0.0592], ["Si", 0.6661, 0.6659, 0.0585], ["Si", 0.8337, 0.9997, 0.0581], ["Si", 0.666, 0.1661, 0.0591], ["Si", 0.8334, 0.5003, 0.0592], ["Si", 0.0013, 0.8337, 0.058], ["Si", 0.9996, 0.3332, 0.0584], ["C", 0.1667, 0.5, 0.0733], ["C", 0.3333, 0.8333, 0.0733], ["C", 0.1667, 1.0, 0.0733], ["C", 0.3333, 0.3333, 0.0733], ["C", 0.5, 0.6667, 0.0733], ["C", 0.5, 0.1667, 0.0733], ["C", 0.6667, 0.5, 0.0733], ["C", 0.8333, 0.8333, 0.0733], ["C", 0.6667, 1.0, 0.0733], ["C", 0.8333, 0.3333, 0.0733], ["C", 0.0, 0.6667, 0.0733], ["C", 0.0, 0.1667, 0.0733], ["Si", 0.1667, 0.5, 0.1174], ["Si", 0.3333, 0.8333, 0.1174], ["Si", 0.1667, 1.0, 0.1174], ["Si", 0.3333, 0.3333, 0.1174], ["Si", 0.5, 0.6667, 0.1174], ["Si", 0.5, 0.1667, 0.1174], ["Si", 0.6667, 0.5, 0.1174], ["Si", 0.8333, 0.8333, 0.1174], ["Si", 0.6667, 1.0, 0.1174], ["Si", 0.8333, 0.3333, 0.1174], ["Si", 0.0, 0.6667, 0.1174], ["Si", 0.0, 0.1667, 0.1174], ["C", 0.1667, 0.6667, 0.1321], ["C", 0.3333, 0.0, 0.1321], ["C", 0.1667, 0.1667, 0.1321], ["C", 0.3333, 0.5, 0.1321], ["C", 0.5, 0.8333, 0.1321], ["C", 0.5, 0.3333, 0.1321], ["C", 0.6667, 0.6667, 0.1321], ["C", 0.8333, 0.0, 0.1321], ["C", 0.6667, 0.1667, 0.1321], ["C", 0.8333, 0.5, 0.1321], ["C", 0.0, 0.8333, 0.1321], ["C", 0.0, 0.3333, 0.1321], ["Si", 0.1667, 0.6667, 0.1762], ["Si", 0.3333, 0.0, 0.1762], ["Si", 0.1667, 0.1667, 0.1762], ["Si", 0.3333, 0.5, 0.1762], ["Si", 0.5, 0.8333, 0.1762], ["Si", 0.5, 0.3333, 0.1762], ["Si", 0.6667, 0.6667, 0.1762], ["Si", 0.8333, 0.0, 0.1762], ["Si", 0.6667, 0.1667, 0.1762], ["Si", 0.8333, 0.5, 0.1762], ["Si", 0.0, 0.8333, 0.1762], ["Si", 0.0, 0.3333, 0.1762], ["C", 1.0, 0.5, 0.1907], ["C", 0.1667, 0.8333, 0.1907], ["C", 0.0, 0.0, 0.1907], ["C", 0.1667, 0.3333, 0.1907], ["C", 0.3333, 0.6667, 0.1907], ["C", 0.3333, 0.1667, 0.1907], ["C", 0.5, 0.5, 0.1907], ["C", 0.6667, 0.8333, 0.1907], ["C", 0.5, 1.0, 0.1907], ["C", 0.6667, 0.3333, 0.1907], ["C", 0.8333, 0.6667, 0.1907], ["C", 0.8333, 0.1667, 0.1907], ["Si", 1.0, 0.5, 0.2349], ["Si", 0.1667, 0.8333, 0.2349], ["Si", 0.0, 0.0, 0.2349], ["Si", 0.1667, 0.3333, 0.2349], ["Si", 0.3333, 0.6667, 0.2349], ["Si", 0.3333, 0.1667, 0.2349], ["Si", 0.5, 0.5, 0.2349], ["Si", 0.6667, 0.8333, 0.2349], ["Si", 0.5, 1.0, 0.2349], ["Si", 0.6667, 0.3333, 0.2349], ["Si", 0.8333, 0.6667, 0.2349], ["Si", 0.8333, 0.1667, 0.2349], ["C", 0.1667, 0.6667, 0.2496], ["C", 0.3333, 0.0, 0.2496], ["C", 0.1667, 0.1667, 0.2496], ["C", 0.3333, 0.5, 0.2496], ["C", 0.5, 0.8333, 0.2496], ["C", 0.5, 0.3333, 0.2496], ["C", 0.6667, 0.6667, 0.2496], ["C", 0.8333, 0.0, 0.2496], ["C", 0.6667, 0.1667, 0.2496], ["C", 0.8333, 0.5, 0.2496], ["C", 0.0, 0.8333, 0.2496], ["C", 0.0, 0.3333, 0.2496], ["H", 0.1667, 0.6667, 0.2745], ["H", 0.3333, 0.0, 0.2745], ["H", 0.1667, 0.1667, 0.2745], ["H", 0.3333, 0.5, 0.2745], ["H", 0.5, 0.8333, 0.2745], ["H", 0.5, 0.3333, 0.2745], ["H", 0.6667, 0.6667, 0.2745], ["H", 0.8333, 0.0, 0.2745], ["H", 0.6667, 0.1667, 0.2745], ["H", 0.8333, 0.5, 0.2745], ["H", 0.0, 0.8333, 0.2745], ["H", 0.0, 0.3333, 0.2745], ["O", 0.1615, 0.6675, 0.7229], ["Ti", 0.0006, 0.6727, 0.707], ["O", 0.5353, 0.898, 0.9092], ["O", 0.0349, 0.7914, 0.9135], ["O", 0.8529, 0.71, 0.8529], ["O", 0.6738, 0.4127, 0.8541], ["O", 0.248, 0.8088, 0.7958], ["Ti", 0.7064, 0.7492, 0.8623], ["O", 0.6723, 0.3478, 0.964], ["Tm", 0.7287, 0.6331, 0.7792], ["O", 0.8282, 0.9548, 0.7301], ["O", 0.9995, 0.505, 0.6764], ["O", 0.4743, 0.8566, 0.7321], ["O", 0.8137, 0.17, 0.9621], ["Ti", 0.6615, 0.0718, 0.929], ["Ti", 0.8168, 0.8125, 0.7047], ["O", 0.8518, 0.678, 0.6765], ["Ti", 0.3481, 0.8154, 0.9378], ["O", 0.6852, 0.652, 0.7284], ["O", 0.6911, 0.2117, 0.7317], ["Ti", 0.5083, 0.4176, 0.8639], ["O", 0.519, 0.8347, 0.798], ["O", 0.8316, 0.6669, 0.9623], ["Ti", 0.4853, 0.4946, 0.7244], ["Tm", 0.6721, 0.0091, 0.7105], ["O", 0.1117, 0.491, 0.7854], ["Ti", 0.5124, 0.286, 0.9383], ["Tm", 0.6419, 0.6532, 0.9327], ["O", 0.4406, 0.9637, 0.8449], ["O", 0.679, 0.4036, 0.7853], ["O", 0.0074, 0.5744, 0.8395], ["Ti", 0.976, 0.1664, 0.8761], ["O", 0.104, 0.3509, 0.8887], ["O", 0.9998, 0.9934, 0.9594], ["O", 0.4965, 0.5874, 0.7686], ["O", 0.8603, 0.5137, 0.7255], ["O", 0.1357, 0.1153, 0.7368], ["Ti", 0.5829, 0.2509, 0.764], ["O", 0.5958, 0.6223, 0.825], ["O", 0.3172, 0.6658, 0.6775], ["O", 0.502, 0.983, 0.9623], ["O", 0.3422, 0.6737, 0.9612], ["O", 0.5538, 0.6084, 0.8839], ["Ti", 0.981, 0.0107, 0.7645], ["O", 0.1509, 0.3349, 0.961], ["O", 0.1618, 0.3563, 0.6753], ["O", 0.4962, 0.3454, 0.7383], ["O", 0.5873, 0.1783, 0.9169], ["O", 0.4895, 0.4994, 0.6805], ["O", 0.2811, 0.4631, 0.7312], ["Ti", 0.4291, 0.9639, 0.8013], ["Tm", 0.994, 0.3394, 0.9339], ["O", 0.6171, 0.101, 0.7873], ["O", 0.0659, 0.0653, 0.8899], ["Ti", 0.2786, 0.1978, 0.8025], ["O", 0.3049, 0.1498, 0.6776], ["O", 0.6897, 0.3437, 0.6767], ["Ti", 0.8225, 0.3476, 0.7045], ["O", 0.3598, 0.2949, 0.8407], ["Ti", 0.3368, 0.842, 0.708], ["Tm", 0.7546, 0.0205, 0.8054], ["O", 0.9452, 0.6691, 0.782], ["O", 0.6613, 0.8223, 0.9617], ["O", 0.2054, 0.8274, 0.9611], ["O", 0.6842, 0.8415, 0.678], ["O", 0.7678, 0.5562, 0.9085], ["O", 0.2538, 0.3376, 0.7861], ["O", 0.9515, 0.1618, 0.7743], ["Ti", 0.1121, 0.3517, 0.7619], ["O", 0.7981, 0.836, 0.9026], ["O", 0.2848, 0.738, 0.8974], ["O", 0.3574, 0.1667, 0.9617], ["O", 0.99, 0.8281, 0.7256], ["O", 0.4019, 0.1284, 0.7881], ["O", 0.3574, 0.6564, 0.8444], ["Ti", 0.1737, 0.0213, 0.7059], ["O", 0.4624, 0.3422, 0.9023], ["O", 0.8237, 0.1817, 0.678], ["O", 0.9702, 0.5082, 0.9004], ["Ti", 0.0747, 0.6398, 0.7976], ["O", 0.9979, 0.9817, 0.6777], ["O", 0.0089, 0.3645, 0.7266], ["Ti", 0.4553, 0.6455, 0.8037], ["Ti", 0.9826, 0.9293, 0.9187], ["O", 0.9147, 0.157, 0.8386], ["O", 0.296, 0.9736, 0.726], ["Ti", 0.9327, 0.6156, 0.9316], ["O", 0.5057, 0.4722, 0.9616], ["O", 0.4922, 0.9797, 0.6777], ["O", 0.8345, 0.1444, 0.9046], ["O", 0.8192, 0.8692, 0.7881], ["O", 0.6559, 0.8867, 0.8526], ["O", 0.1071, 0.0431, 0.8], ["Ti", 0.1721, 0.4931, 0.702], ["Ti", 0.4622, 0.8346, 0.8668], ["O", 0.1593, 0.831, 0.6767], ["Tm", 0.1545, 0.551, 0.8691], ["Ti", 0.8497, 0.5495, 0.8669], ["O", 0.9911, 0.5111, 0.9621]]}, "definitions": "The barrier for holes is the channel's valence edge less the insulator's, and that for electrons is the insulator's conduction edge less the channel's. By our own rule, the glass's valence edge passes over one filled level for every 20 anions, which in oxides usually puts it 0.2 to 0.7 eV under the highest, and with nitrogen can put it further. Its conduction edge passes over up to as many empty levels that are spread over fewer than ten atoms.", "run_times": ["r²SCAN and HSE06 on the channel's crystal in our DFT code (8 atoms): 8 s on 16 vCPUs (Intel Xeon).", "melt, quench and vibrations of the glass with PET-MAD, 6 runs (116 atoms): 1,499 to 2,337 s each on 4 vCPUs (AMD EPYC, Intel Xeon).", "r²SCAN relaxation of the glass in our DFT code, 6 runs (116 atoms): 326 to 1,073 s each on 16 vCPUs (AMD EPYC, Intel Xeon).", "levels of the glass in our DFT code, once with HSE06 and twice with dielectric-dependent PBE0, 6 runs (116 atoms): 380 to 905 s each on 16 vCPUs (AMD EPYC, Intel Xeon).", "melt and quench of the insulator on the channel with PET-MAD, 10 runs (267 atoms): 1,187 to 3,326 s each on 16 vCPUs (AMD EPYC, Intel Xeon).", "r²SCAN relaxation of the stack in our DFT code, 10 runs (363 atoms): 190 to 526 s each on 16 vCPUs (AMD EPYC, Intel Xeon)."]}